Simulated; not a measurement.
{"molecule": "AlH(nPr)", "what": "The cross section and rate for the ionisation of hydrido(propyl)aluminium by electrons, with its polarisability, in the gas", "formula": "C3H8Al", "ligands": {"nPr": "propyl"}, "about": "Each species is calculated as one molecule in vacuum, in its lowest form found. Molecules are chosen to fill series, and some have never been made.", "series": ["The ions of Al(nPr)X, in the gas", "The ions of AlHX, in the gas"], "method": {"structure": "The lowest form found of the neutral, a doublet, from starts that the learned potential OrbMol-v2 proposed. It was relaxed in ωB97X-D3(BJ), in PySCF.", "cross_section": "The binary-encounter-Bethe (BEB) model of Kim and Rudd (Phys. Rev. A 50, 3954), a formula with no fitted constant, on the binding and kinetic energies of Hartree–Fock orbitals from PySCF 2.15.1. Those are in def2-TZVP. The level with the largest share (97%) of the orbital that ωB97X-D3(BJ)'s ion lacks is moved to ωB97M-V's vertical ionisation energy, as is any that lies above that, and the others keep Hartree–Fock's energies, which are often too deep. The rates depend strongly on those levels, so they're rougher than the peak. It's the total over all the ions that a collision gives, but leaves out excitation followed by autoionisation. Orbitals of like energies are listed together. Atoms beyond Ne have that basis uncontracted, and SBKJC core potentials, after Huo and Kim (Chem. Phys. Lett. 319, 576). Ionisation from those cores is left out.", "on_G₀W₀'s_levels": "The same sum, on ωB97X-D3(BJ)'s orbitals in that basis, with their binding energies from PySCF's G₀W₀ (density-fitted, by analytic continuation), and with no level moved. Each estimates a band of the photoelectron spectrum, without spin–orbit coupling, though beyond about 20 eV a real band often breaks up into satellites. Levels that DFT puts deeper than 40 eV only keep DFT's energies, and are marked so. A level's make-up is Löwdin's, in the free atoms' orbitals. Each spin has levels of its own, which only roughly stand for the ion's multiplets.", "dipole_and_polarisability": "ωB97M-V without its VV10 term, in PySCF, with all electrons in x2c-TZVPPall and diffuse functions. The polarisability is the electronic part alone, from the dipole in small static fields."}, "checks_against_measurements": ["On 13 measured peak cross sections of main-group molecules (etchants, CO2 and halides of Si, Ga, Ge and Sn), BEB on Hartree–Fock's levels is off by a mean of 1.54 Å² (20.6%), and it misses the limits that were set beforehand (20% in values, 50% in their differences, and 85% of those with the right sign). Its mean signed error is -9.8%, and its largest is 3.71 Å². Its differences between related molecules are 38% off, and 10 of the 11 that are clearly not zero have the right sign. On those 13, BEB on G₀W₀'s levels is off by 22.7%, and misses the limits too. On 7 more (alcohols, oxides of nitrogen and C2H2), which are too few to judge, the two are off by 12.5% and 20.6%, or 16.1% and 19.5% with a rough value for SiMe4.", "The rates, and the cross sections away from the peak, aren't checked.", "On 240 measured photoelectron bands up to 20 eV, of 50 small closed-shell molecules with no metal (matched in order), G₀W₀ is off by a mean of 0.24 eV (1.6%) and at most 1.0 eV, which passes the limit of 3% that was set beforehand. On 58 measured first bands of closed shells, many with heavy atoms, G₀W₀ is off by a mean of 0.15 eV (1.3%) and at most 0.5 eV, which passes the limit of 3% that was set beforehand. Radicals' aren't checked.", "On 16 measured polarisabilities (of hydrides, halides, three metallocenes and OsO4), ωB97M-V is off by a mean of 0.31 Å³ (3.6%), which passes the limit of 6% that was set beforehand, as do its trends. It had no case like this one, so this counts as unchecked."], "vertical_ionisation_energy_eV": {"ωB97M-V": 7.02, "PBE0-D3(BJ)": 7.2, "r²SCAN-D4": 7.24, "B2GP-PLYP-D3(BJ)": 7.12, "CCSD(T)": 7.14}, "Hartree–Fock_orbitals_[binding_eV,kinetic_eV,electrons]": [[7.8, 13.0, 1, "moved to the ionisation energy"], [10.2, 22.9, 1], [10.8, 22.8, 1], [12.9, 28.7, 2], [13.0, 18.4, 1], [13.0, 32.4, 2], [13.7, 22.6, 1], [14.0, 26.6, 1], [14.3, 18.9, 1], [14.9, 27.6, 2], [16.4, 25.2, 2], [17.1, 22.2, 2], [21.6, 32.7, 2], [24.9, 34.6, 2], [28.6, 34.3, 2], [305.1, 435.9, 6]], "BEB_cross_section_Å²": {"8 eV": 0.252, "10 eV": 0.746, "12 eV": 1.35, "15 eV": 2.68, "20 eV": 5.5, "30 eV": 9.23, "50 eV": 11.9, "70 eV": 12.2, "100 eV": 11.5, "200 eV": 8.75, "500 eV": 4.97, "1000 eV": 2.97}, "its_peak": {"eV": 64, "Å²": 12.2}, "BEB_rate_coefficient_for_Maxwellian_electrons_m³_per_s": {"kT = 2 eV": {"value": 8.8e-16, "with_the_methods'_highest_and_lowest_ionisation_energies": [7.8e-16, 8.8e-16]}, "kT = 3 eV": {"value": 4.6e-15, "with_the_methods'_highest_and_lowest_ionisation_energies": [4.3e-15, 4.6e-15]}, "kT = 5 eV": {"value": 2.2e-14, "with_the_methods'_highest_and_lowest_ionisation_energies": [2.2e-14, 2.2e-14]}, "kT = 10 eV": {"value": 9.8e-14, "with_the_methods'_highest_and_lowest_ionisation_energies": [9.6e-14, 9.8e-14]}}, "on_G₀W₀'s_levels": {"G₀W₀_levels_[binding_eV,kinetic_eV,electrons,make-up]": [[7.5, 13.6, 1, "55% Al 3p, 22% Al 3s"], [9.8, 23.4, 1, "48% C 2p, 30% H 1s"], [10.3, 23.2, 1, "45% C 2p, 34% H 1s"], [12.3, 29.6, 2, "55% C 2p, 42% H 1s"], [12.3, 33.7, 2, "74% C 2p, 23% H 1s"], [12.5, 18.8, 1, "43% H 1s, 27% C 2p"], [13.1, 24.9, 2, "50% C 2p, 36% H 1s"], [13.5, 17.7, 1, "35% C 2p, 33% H 1s"], [14.0, 28.3, 2, "67% C 2p, 29% H 1s"], [15.4, 25.7, 2, "68% C 2p, 26% H 1s"], [16.0, 22.2, 2, "65% C 2p, 27% H 1s"], [19.4, 33.5, 2, "35% H 1s, 33% C 2s"], [22.0, 35.5, 2, "49% C 2s, 30% H 1s"], [24.9, 35.0, 2, "62% C 2s, 25% H 1s"], [279.2, 435.5, 6, "99% C 1s", "DFT's"]], "BEB_cross_section_Å²": {"8 eV": 0.107, "10 eV": 0.544, "12 eV": 1.19, "15 eV": 2.87, "20 eV": 6.01, "30 eV": 10.1, "50 eV": 12.9, "70 eV": 13.1, "100 eV": 12.4, "200 eV": 9.37, "500 eV": 5.3, "1000 eV": 3.17}, "its_peak": {"eV": 64, "Å²": 13.2}, "BEB_rate_coefficient_for_Maxwellian_electrons_m³_per_s": {"kT = 2 eV": 7.4e-16, "kT = 3 eV": 4.4e-15, "kT = 5 eV": 2.3e-14, "kT = 10 eV": 1.1e-13}, "agreement": "Its first level, at 7.49 eV, is 7% above ωB97M-V's vertical ionisation energy. Its peak is 8% above that on Hartree–Fock's levels, and its rate at kT = 3 eV is 5% below theirs."}, "in_ωB97M-V": {"dipole_moment_D": 0.91, "mean_polarisability_Å³": 12.0}, "atoms_in_ωB97X-D3(BJ)_Å": "Al 0.000 0.000 0.000; H -0.034 0.664 -1.465; C -1.719 -2.495 -1.098; C -2.506 -1.347 -0.468; C -1.725 -0.686 0.678; H -2.281 -2.991 -1.893; H -1.456 -3.246 -0.348; H -0.784 -2.133 -1.549; H -2.733 -0.603 -1.239; H -3.471 -1.725 -0.110; H -2.287 0.159 1.098; H -1.579 -1.395 1.500", "run_times": ["ωB97X-D3(BJ) relaxations of a neutral species, with its vibrations, and its single points in four functionals and with spin–orbit coupling, and its ions at that structure, its Hartree–Fock orbitals and its dipole in small fields, in PySCF (12 atoms): 688 s on 4 vCPUs (Intel Xeon).", "ωB97X-D3(BJ) single points of a neutral and its cation, with the neutral's Hartree–Fock orbitals and G0W0 levels, in PySCF (12 atoms): 66 s on 4 vCPUs (Intel Xeon)."]}